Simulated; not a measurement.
{"formula": "CdPtF6", "space_group": "R-3", "property": "Seebeck coefficient against doping and temperature", "of": {"carriers": "electrons"}, "method": {"name": "Boltzmann equation at a constant relaxation time, on r²SCAN's bands with spin–orbit coupling", "program": "The DFT code and BoltzTraP2 26.3.1", "known_error": "In our only tests with gaps over 1 eV in r²SCAN, on three oxides and TiCoSb, whose gaps reach 2.2 eV, it fell short of all 14 measured coefficients, typically by a third."}, "notes": ["BoltzTraP2 interpolated the bands from 157 k-points that symmetry leaves distinct, and misses further points near the edges by about 1 meV.", "Each mass is that of one parabolic band with as many electrons and the same conductivity or Seebeck coefficient.", "The values without an axis are for grains of all orientations side by side.", "While one sign of carrier conducts, the coefficient depends on how the relaxation time changes with energy, and not on its length. The second set of values has scattering in proportion to the density of states, which in doped crystals missed measurements by more, nearly always falling short, and sometimes had the wrong sign.", "Doping only moves the Fermi level in the static crystal's bands, which is crude at 10²¹ per cm³. Phonon drag and polarons are left out, and whether the crystal can be so doped or so heated isn't calculated.", "The remaining notes are on the crystal's structure and ground state.", "In our tests on compounds of Rh, Ir, Pd, Pt or Au with oxygen or a halogen, the gap in r²SCAN was typically 30 to 50% narrower than HSE06's, which may itself be too wide.", "With spin–orbit coupling a gap in r²SCAN is usually too narrow, so it needn't be nearer the real one than the gap without."], "caution": "Some of these results are doubtful; see the notes after them.", "values": {"net_doping_per_cm3": [1e+18, 1e+19, 1e+20, 1e+21], "seebeck_coefficient_microvolt_per_K": {"300 K": [-714, -516, -320, -136], "600 K": [-788, -590, -392, -197], "900 K": [-822, -624, -425, -228]}, "seebeck_coefficient_with_scattering_by_density_of_states_microvolt_per_K": {"300 K": [-665, -467, -272, -97], "600 K": [-747, -549, -351, -161], "900 K": [-790, -592, -394, -199]}, "seebeck_coefficient_by_axis_microvolt_per_K": {"a": {"300 K": [-717, -519, -322, -139], "600 K": [-791, -593, -395, -200], "900 K": [-824, -625, -427, -229]}, "c": {"300 K": [-711, -513, -316, -133], "600 K": [-785, -586, -388, -194], "900 K": [-820, -622, -424, -226]}}, "conductivity_over_relaxation_time_1e18_per_ohm_m_s": {"300 K": [0.011, 0.11, 1.1, 10], "600 K": [0.0094, 0.094, 0.93, 8.8], "900 K": [0.0078, 0.078, 0.77, 7.3]}, "conductivity_over_relaxation_time_by_axis_1e18_per_ohm_m_s": {"a": {"300 K": [0.0085, 0.085, 0.84, 8.2], "600 K": [0.0074, 0.074, 0.74, 7.0], "900 K": [0.0062, 0.062, 0.62, 5.9]}, "c": {"300 K": [0.016, 0.16, 1.6, 15], "600 K": [0.013, 0.13, 1.3, 12], "900 K": [0.011, 0.11, 1.1, 10]}}, "fermi_level_above_the_conduction_band_bottom_eV": {"300 K": [-0.15, -0.09, -0.03, 0.05], "600 K": [-0.36, -0.24, -0.12, 0.01], "900 K": [-0.59, -0.41, -0.23, -0.04]}, "conductivity_mass_in_electron_masses": {"300 K": [2.6, 2.6, 2.6, 2.7], "600 K": [3.0, 3.0, 3.0, 3.2], "900 K": [3.6, 3.6, 3.6, 3.8]}, "seebeck_mass_in_electron_masses": {"300 K": [5.5, 5.5, 5.5, 5.3], "600 K": [4.9, 4.9, 4.9, 4.7], "900 K": [4.2, 4.2, 4.2, 4.1]}, "highest_power_factor_over_relaxation_time_1e10_W_per_m_K2_s": {"300 K": 20, "600 K": 34, "900 K": 38}, "doping_at_that_power_factor_per_cm3": {"300 K": 8e+20, "600 K": 1e+21, "900 K": 1e+21}, "seebeck_coefficient_at_that_power_factor_microvolt_per_K": {"300 K": -153, "600 K": -197, "900 K": -228}, "gap_of_these_bands_eV": 2.65}, "structure": {"cell": {"a": 5.105, "c": 14.668}, "sites": [["Cd", "3a", 0, 0, 0], ["Pt", "3b", 0, 0, 0.5], ["F", "18f", -0.0114, 0.3019, 0.578]], "relaxed_in": "r²SCAN", "starting_structure": "a measured one from the Crystallography Open Database"}, "ground_state": {"method": "r²SCAN", "program": "dft", "energy_above_hull_meV_per_atom": 0, "magnetic_order": "none"}, "notes_on_the_results": {"notes": ["The bands have a gap of 2.65 eV, against a gap of 2.83 eV without spin–orbit coupling.", "Within 0.3 eV of their bottom, the conduction bands have minima at the zone-boundary point k = (0, 0.5, 1) (3 valleys). Here k is in the reciprocal axes of the conventional cell. Valleys with a barrier of under 15 meV between them count as one.", "The highest power factor is sought among the dopings of 10¹⁷ to 10²¹ per cm³ that give the coefficient the carriers' own sign, and leave the Fermi level within 0.5 eV of the gap. At 600 and 900 K it is still rising at one of those limits."]}, "run_times": {"this_property": ["r²SCAN+SOC single point with band energies, 2 runs (8 atoms, 98 k-points): 9 s (bands at 74 k-points) and 11 s (bands at 123 k-points) on 16 vCPUs (AMD EPYC).", "BoltzTraP2, band interpolation and Boltzmann transport (8 atoms, 5 bands, 157 irreducible k-points): 5 s on 4 vCPUs (Intel Xeon).", "BoltzTraP2, band interpolation and search for valleys (8 atoms, 5 bands, 157 irreducible k-points): 2 s on 4 vCPUs (Intel Xeon).", "Together these used 5.8 vCPU-minutes."]}}